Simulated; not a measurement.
{"formula": "Ca2TiVO6", "space_group": "P2_1/c", "property": "orbital make-up of the electronic states", "method": {"name": "r²SCAN+U (U = 1.4 eV on Ti and 1 eV on V), with Löwdin's projections of the states", "program": "our DFT code", "known_error": "In our tests on eleven compounds of Cr to Ni, VASP's U, which acts on other orbitals than our DFT code's, gave the d states 1 to 9 points more of the valence edge, in one made the lowest empty state another band's, and moved the d states' centre up by up to 0.4 eV and the anion's p down by up to 0.6 in the five where those were compared, while another choice of orbitals often changes a share by 10 to 60% of itself."}, "notes": ["Our DFT code projects the states on free atoms' orbitals, made orthogonal by Löwdin's method, and our own script averages over energy, so counts and shares are approximate.", "A shell's centre is the mean energy of the middle 80% of its filled states, over all its element's atoms, and its marks are the means around their 10% and 90% points. Its count includes its share of the bonds, so a formally empty shell has one too.", "What a shell has below the lowest energy that is counted, as in the 2s bands of N, O and F, is left out, so its count can be short.", "Energies are from the valence-band top, and states are counted down to −12 eV. A shell may have gaps between its marks, so its centre is a mean and needn't be a level. Weight in a distant band can pull a mark far out, and the centre too.", "The U lowers the filled states of the shell that it acts on and raises the empty ones, so these figures depend on its size.", "The shares of the highest filled and the lowest empty state are means over any states that are degenerate with them. Those within 0.3 eV can differ, since a flatter band nearby can outweigh that state.", "The rest of the states lies in shells that aren't named, such as most elements' outer s, or in no orbital, as between the atoms. Most metals' empty p shells aren't projected on, so their neighbours' counts and shares take in part of that weight.", "The empty d shell of Ca is projected on for the shares, and not for the counts.", "The d shell of Ca is wide enough to take in part of the neighbours' states, so its weight in the filled states can be too high.", "The remaining notes are on the crystal's structure and ground state.", "r²SCAN+U can choose the wrong magnetic order, or give one to a crystal that really has none.", "A U can give moments to a compound with one d electron that really has none, as it does the metal SrVO₃, and VO₂, whose ions really pair."], "caution": "The crystal's structure or ground state is in some doubt; see the notes after the results.", "values": {"filled_shells": {"Ti 3d": {"electrons_per_atom": 1.9, "centre_eV": -4.53, "lower_mark_eV": -5.7, "upper_mark_eV": -2.6}, "V 3d": {"electrons_per_atom": 2.9, "centre_eV": -3.83, "lower_mark_eV": -5.7, "upper_mark_eV": -0.1}, "O 2p": {"electrons_per_atom": 5.1, "centre_eV": -3.6, "lower_mark_eV": -5.5, "upper_mark_eV": -1.9}}, "shares_within_0.3_eV_of_the_valence_band_top_percent": {"V 3d": 64, "O 2p": 29, "Ti 3d": 4, "Ca 3d": 2, "the rest": 2}, "shares_within_0.3_eV_of_the_conduction_band_bottom_percent": {"V 3d": 69, "Ti 3d": 20, "O 2p": 9, "Ca 3d": 1, "the rest": 1}, "shares_of_the_highest_filled_state_percent": {"V 3d": 65, "O 2p": 30, "Ca 3d": 2, "the rest": 2}, "shares_of_the_lowest_empty_state_percent": {"V 3d": 67, "Ti 3d": 25, "O 2p": 6, "Ca 3d": 2}, "other_spins_edge_below_the_valence_band_top_eV": 1.56, "other_spins_edge_above_the_conduction_band_bottom_eV": 0.57, "top_and_bottom_have_opposite_spins": false}, "structure": {"cell": {"a": 5.338, "b": 5.386, "c": 9.305, "beta": 124.91}, "sites": [["Ca", "4e", 0.2422, 0.0391, 0.749], ["Ti", "2a", 0, 0, 0], ["V", "2d", 0.5, 0, 0.5], ["O", "4e", 0.1687, 0.2113, 0.461], ["O", "4e", 0.2622, 0.7181, 0.4633], ["O", "4e", 0.3209, 0.0178, 0.2488]], "relaxed_in": "r²SCAN+U (U = 1.4 eV on Ti and 1 eV on V)", "starting_structure": "a calculated one from the Alexandria database"}, "ground_state": {"method": "r²SCAN+U", "program": "our DFT code", "energy_above_hull_meV_per_atom": 7, "magnetic_order": "ferromagnetic"}, "notes_on_the_results": {"notes": ["The remaining notes are on the crystal's structure and ground state.", "The electrons with a U may settle in several states, and this is the lowest that a search found in this cell."]}, "run_times": {"this_property": ["Our DFT code, r²SCAN+U single point with density of states, 2 runs (20 atoms, 144 k-points, 968-point k-mesh for the density of states, spin-polarised): 95 s to 2.1 min each on 16 vCPUs (AMD EPYC).", "Of these, the runs added for the analysis of the shells (methods run: r²SCAN+U) used 34 vCPU-minutes.", "Of these, the runs added for the analysis of the band edges (methods run: r²SCAN+U) used 25 vCPU-minutes.", "A calculation may also rest on runs that weren't added for it."]}}